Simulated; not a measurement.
{"formula": "Hf3GeN", "space_group": "Cmcm", "property": "Bader charges", "method": {"name": "r²SCAN, with Bader's analysis of the density", "program": "our DFT code", "known_error": "In our tests on over 100 crystals, our DFT code's and VASP's mean charges of an element differed by 0.01 e in the median, and by about 0.3 e at most, in perchlorates, where our DFT code's match a calculation with all the electrons."}, "notes": ["Sites are numbered by element in the order of the structure's list, and are given only where an element's atoms differ by 0.05 e or more.", "A Bader charge is not an oxidation state: in a salt it's usually smaller, and in an alloy it also counts how the atoms share the space.", "Our own script averages the atoms' charges, and gives any maximum of the density on a bond between two like atoms of a non-metal or metalloid to those atoms.", "Electrons between the atoms, as in an electride, count as an atom's unless the density has a maximum there.", "The values leave out spin–orbit coupling."], "values": {"mean_charges_e": {"Hf": 1.3, "Ge": -1.92, "N": -1.98}, "charges_of_unlike_sites_e": {"Hf1": 1.34, "Hf2": 1.28}, "mean_basin_volumes_Å3": {"Hf": 15.1, "Ge": 23.2, "N": 12.1}}, "structure": {"cell": {"a": 3.436, "b": 11.029, "c": 8.508}, "sites": [["Hf", "4c", 0, 0.0565, 0.25], ["Hf", "8f", 0, 0.3691, 0.0532], ["Ge", "4c", 0, 0.7459, 0.25], ["N", "4a", 0, 0, 0]], "relaxed_in": "r²SCAN", "starting_structure": "a calculated one, made by putting other elements into a structure from the Materials Project or the Crystallography Open Database and relaxing it with the learned potential PET-OMat"}, "ground_state": {"method": "r²SCAN", "program": "our DFT code", "energy_above_hull_meV_per_atom": 0, "magnetic_order": "none"}, "run_times": {"this_property": ["Our DFT code, r²SCAN single point with Bader charges (10 atoms, 576 k-points): 44 s on 4 vCPUs (AMD EPYC)."]}}